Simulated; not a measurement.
{"formula": "Hf3N4", "space_group": "I-43d", "property": "the elastic constants, and the bulk, shear and Young's moduli", "method": {"name": "small strains, starting from the crystal as relaxed in AM05", "program": "VASP 6.6.1", "run_in": "AM05", "as_run": ["VASP strained the relaxed crystal, in AM05."], "in_general": "The cell is strained slightly along each independent direction, its atoms are relaxed, and the elastic constants are read from the stresses, in the ground state's own method and magnetic order. The moduli are Hill's means for a dense polycrystal at 0 K. They say how a perfect crystal gives at first, and nothing of when it yields or breaks. Our DFT code, VASP or ABINIT gives the forces and stresses, and our own scripts fit the constants to them. Outside our DFT code they also relax the atoms, and they correct VASP's stress for its cutoff."}, "notes": ["VASP strained the relaxed crystal, in AM05."], "values": {"bulk_modulus_in_GPa": 260, "shear_modulus_in_GPa": 153, "Young's_modulus_in_GPa": 384}, "structure": {"cell": {"a": 6.642}, "sites": [["Hf", "12a", 0.375, 0, 0.25], ["N", "16c", 0.0702, 0.0702, 0.0702]], "relaxed_in": "AM05", "starting_structure": "a measured one from the Crystallography Open Database"}, "notes_on_the_results": {"notes": ["Elastic constants in GPa (atoms relaxed under strains of about 1%): C₁₁ = 474, C₁₂ = 154, C₄₄ = 148.", "A polycrystal, by Hill's mean: bulk modulus 260 GPa, shear modulus 153 GPa, Young's modulus 384 GPa, Poisson's ratio 0.25."]}, "run_times": {"this_calculation": ["The learned potential PET-OMat, finite-difference Hessian to precondition DFT's relaxation, 3 runs (14 atoms): 8 to 10 s each on 4 vCPUs (AMD EPYC), summing to 28 s.", "VASP, AM05 relaxation in a fixed cell for the elastic constants, 3 runs (14 atoms, 5×5×5 k-mesh): from 70 s (2 steps) to 2.2 min (3 steps) on 16 vCPUs, summing to 5.2 min.", "Together these used 84 vCPU-minutes."]}}